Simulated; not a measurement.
{"property": "formation energy and charge levels of a defect in a 2D semiconductor or insulator", "host": "monolayer SnS (puckered)", "formula": "SnS", "defect": "Ag on a site of Sn", "symbol": "Ag_Sn", "series": ["Atoms on a site of Sn, in monolayer SnS, with what is put in changing", "Monolayers with Ag on the site of a cation, with the host changing"], "method": "Plane-wave PAW DFT in our DFT code, on a free-standing monolayer that repeats only in its plane, with no symmetry and no vibrations. r²SCAN+rVV10 made 77 rough relaxations in a cell of 48 sites at one k-point, from different sites, remade bonds, random moves and net spins, and from the lowest neutral shapes among 120 relaxations in a learned potential. The search had no starts from the learned potential PET-MAD. In 3,051 other cases its starts gave a neutral form over 0.1 eV (4% of a typical gap) below the other first starts' in 1.0%, and such a form of another defect in 2.4%. That test covered only neutral states. r²SCAN+rVV10 relaxed the lowest few at each charge in the main cell of 100 sites at Γ, and HSE06, which has no dispersion here, relaxed the lowest few of those, and each charge's shape at the next. r²SCAN+rVV10 also tried HSE06's lowest. rev-vdW-DF2 relaxed only r²SCAN+rVV10's lowest, or failing that HSE06's. Each of these three functionals has its own lattice, which is held. Forces were brought under 0.025 eV/Å. The charges from −2 to +2 were tried. The screened hybrid is a single point on HSE06's structure. It is r²SCAN with a share of exact exchange that follows the sheet's calculated screening, from 10% at short range to 100% at long range. Spin–orbit coupling is only in the values that name it, which are single points with any moment along the normal. Each listed charge's lowest state in the main cell was tested by our DFT code's search for lower electronic states. A charged cell is corrected to a lone defect by our own form of the dielectric-slab correction (after Komsa and others, Phys. Rev. X 4, 031044), with r²SCAN+rVV10's static polarisabilities and the far atoms' potentials.", "lab_check_and_known_error": "This kind missed its lab check for levels, sites and ionisation energies, and passed it for the type of doping. The levels were measured by tunnelling in Mo and W dichalcogenides on substrates, while these sheets are free, and are themselves uncertain by 0.1 to 0.35 eV. With spin–orbit shifts added, HSE06's one-electron levels missed 21 measured depths by 0.30 eV on average (14% of the gap, against a mark of 10%), mostly by being shallower, and ordered 87% of clearly different pairs rightly. Its charge transition levels missed 12 by 0.29 eV (15%), the screened hybrid's by 0.27 (14%), and both ordered only 55% rightly. HSE06 had the measured type of doping in 24 of 26 cases, and the site, shape or spin in 10 of 14, some of them measured on thicker crystals, and two hosts' ionisation energies missed by 3% on average. Before doubtful measurements were set aside those were 25 of 29, 10 of 15 and, for three hosts, 6%. No formation energy was checked against a measurement. In r²SCAN+rVV10, and mostly in Mo and W dichalcogenides, a cell about twice as large moved formation energies and levels by 0.02 eV on average (under 1% of the mean energy or gap), though a shallow carrier's can move by 0.2. In that functional VASP repeated 49 formation energies to 0.02 eV on average (0.7% of their mean size), and 99 levels to under 0.01 eV (0.3% of the gap). In 59 cases from across this kind, a search with three times the starts found an HSE06 state that was over 0.1 eV lower (4% of a typical gap) at 10 of 195 charges, by up to 0.85 eV, though at none in a Mo or W dichalcogenide.", "definitions": "A defect counts as named while its guests stay near their sites and no other atom leaves its own by most of a bond. Other defects of the same atoms, such as swaps, weren't searched in full. Charge transition levels are thermodynamic, between the lowest shapes and spins found at each charge, and include the weakly screened energy of charging a sheet in vacuum. Of the band gaps, only the screened hybrid's and G₀W₀'s have that energy too, so a level just beyond another method's edge (a negative depth) can be inside a free sheet's gap. The screened hybrid's depths can be a few tenths of an eV too large, as its gap is mostly wider than G₀W₀'s and lacks spin–orbit coupling. A substrate or a dielectric would narrow the gap, and make donors and acceptors shallower. A carrier spreads over the cell if its mean weight on the outer half of the atoms is over 60% of that on all. A charge that is only such a carrier isn't counted, and a method that doesn't hold a charge has no value for its levels. A defect that is positive at mid-gap acts as a donor, and one that is negative as an acceptor, while a neutral one may still be a deep trap. There two charges are given where a level lies within 0.1 eV, and a neutral defect's spread carrier counts as given up. The screening length is 2π times the in-plane polarisability. One-electron levels are Kohn–Sham eigenvalues above that method's valence band, aligned by the far atoms with no charge correction. They're among the ten bands on either side of the last filled one, less those that spread over the cell. Without spin or spin–orbit coupling each holds two electrons. HSE06's solid reservoirs have r²SCAN+rVV10's cells, which are scaled to its own minimum unless they hold layers, chains or molecules. In a limit that is rich in one of the host's elements, the monolayer sets the other's, and no further compound is considered. A method in which the monolayer is unstable against its elements has no such limits. Heights count from the bent sheet, and nearest atoms are in Å from the defect's middle, with z along the normal. Moments are Hirshfeld's. A small v is a vacancy.", "notes": ["Ag_Sn(+2) bends or strains the whole cell, so its energy depends on the cell's size.", "Ag_Sn(+2) fits the model of its charge poorly, so its correction is less sure.", "Ag_Sn(+1) is counted, in r²SCAN+rVV10 and the runs that start from it, with another shape. There: One S lies 0.86 Å outwards and 0.92 Å sideways from a site of S, with 2 Sn at 2.41 and 2.67 Å and 1 Ag at 2.69 Å. From it, that site's other neighbours are 1 Sn at 3.81 Å. One Ag lies 0.89 Å inwards and 0.39 Å sideways from a site of Sn, with 4 S at 2.58, 2.66, 2.69 and 2.91 Å and 1 Sn at 3.37 Å. Those two sites are 2.57 Å apart. Of the host's atoms, these have drawn together: S–Sn from 3.31 to 2.78 Å. The sheet bends by 0.2 Å across the cell.", "At the charge -2, r²SCAN+rVV10 didn't hold a further electron at the defect."], "host_values": {"lattice_constants_Å": {"HSE06": [3.965, 4.439], "r²SCAN+rVV10": [3.959, 4.353], "rev-vdW-DF2": [4.053, 4.243]}, "bonds_in_HSE06_Å": {"Sn–S": [2.57, 2.66]}, "band_gap_eV": {"HSE06": 2.23, "screened hybrid": 3.08, "r²SCAN+rVV10": 1.87, "rev-vdW-DF2": 1.51, "r²SCAN+rVV10 with spin–orbit coupling": 1.79, "G₀W₀ from r²SCAN, on HSE06's structure": 3.07}, "valence_band_from_the_vacuum_eV": {"HSE06": -5.21, "screened hybrid": -5.67, "r²SCAN+rVV10": -4.95, "rev-vdW-DF2": -4.79, "r²SCAN+rVV10 with spin–orbit coupling": -4.96}, "static_screening_length_in_r²SCAN+rVV10_Å": 79.6, "carriers_trapped_by_the_perfect_sheet": {"about": "In the same cells and methods, the sheet with no defect was searched for a pair of holes or of electrons that traps itself, from joined atoms and broken bonds, and in HSE06 for a single carrier, from a few distortions. A positive depth means that they are lower trapped than in the band, and a negative one that the state is metastable. No barrier to trapping was calculated, and none of this was checked against a measurement.", "states": [{"carriers": "an electron", "structure_in_HSE06": "Of the host's atoms, these have drawn together: S–Sn from 3.37 to 2.67 Å. Of the host's atoms, these have drawn apart: S–Sn from 2.66 to 3.12 Å, S–Sn from 2.66 to 3.15 Å and S–Sn from 2.66 to 3.26 Å. The sheet bends by 0.3 Å across the cell. The largest moment is 0.31 μB, on Sn.", "transition": "(0/-1)", "below_the_conduction_band_eV": {"HSE06": -0.44, "screened hybrid": -0.01}}, {"carriers": "two electrons", "structure_in_HSE06": "Of the host's atoms, these have drawn together: S–Sn from 3.37 to 2.61 Å, S–Sn from 3.37 to 2.69 Å, S–Sn from 3.37 to 2.75 Å and Sn–Sn from 4.16 to 3.01 Å. Of the host's atoms, these have drawn apart: S–Sn from 2.66 to 3.18 Å, S–Sn from 2.66 to 3.24 Å and S–Sn from 2.66 to 3.52 Å. The sheet bends by 0.4 Å across the cell.", "transition": "(0/-2)", "below_the_conduction_band_eV": {"HSE06": -0.16, "screened hybrid": 0.28, "r²SCAN+rVV10": -0.3}}, {"carriers": "a hole", "structure_in_HSE06": "No bond is made or broken. The sheet bends by 0.2 Å across the cell. The largest moment is 0.32 μB, on Sn.", "transition": "(+1/0)", "above_the_valence_band_eV": {"HSE06": -0.15, "screened hybrid": 0.23}}, {"carriers": "two holes", "structure_in_HSE06": "Of the host's atoms, these have drawn together: S–Sn from 3.37 to 2.60 Å (×2). Of the host's atoms, these have drawn apart: S–Sn from 2.66 to 3.47 Å (×2). The sheet bends by 0.5 Å across the cell.", "transition": "(+2/0)", "above_the_valence_band_eV": {"HSE06": -0.08, "screened hybrid": 0.26, "r²SCAN+rVV10": -0.36}}]}, "formation_energy_eV_per_formula_unit": {"HSE06": -0.82, "r²SCAN+rVV10": -0.77, "rev-vdW-DF2": -0.83}}, "formation_energy_when_neutral_eV": {"caution": "Some of these results are doubtful; see the notes after them.", "from fcc Ag and α-Sn": {"HSE06": 1.33, "r²SCAN+rVV10": 1.49, "rev-vdW-DF2": 1.53}, "on the two limits": "They are lower bounds, since a guest's own compounds with the host's elements may form first, which can raise them by several eV.", "Sn-rich, with Ag from fcc Ag": {"HSE06": 1.33, "r²SCAN+rVV10": 1.49, "rev-vdW-DF2": 1.53}, "S-rich, with Ag from fcc Ag": {"HSE06": 0.52, "r²SCAN+rVV10": 0.72, "rev-vdW-DF2": 0.7}, "notes_on_the_results": {"caution": ["In rev-vdW-DF2 a carrier spreads over the cell, unlike in HSE06."]}}, "charge_with_the_Fermi_level_at_mid_gap": {"HSE06": "-1", "screened hybrid": "-1", "r²SCAN+rVV10": "-1", "rev-vdW-DF2": "-1"}, "charges_stable_within_the_gap": {"HSE06": [1, -1], "screened hybrid": [1, -1]}, "charge_transition_levels": [{"transition": "(+2/+1)", "caution": "Some of these results are doubtful; see the notes after them.", "from_the_vacuum_eV": {"HSE06": -5.61, "screened hybrid": -5.69, "r²SCAN+rVV10": -5.6, "r²SCAN+rVV10 with spin–orbit coupling": -5.61}, "above_the_valence_band_eV": {"HSE06": -0.4, "screened hybrid": -0.02, "r²SCAN+rVV10": -0.65, "r²SCAN+rVV10 with spin–orbit coupling": -0.65}, "below_the_conduction_band_eV": {"HSE06": 2.63, "screened hybrid": 3.1, "r²SCAN+rVV10": 2.52, "r²SCAN+rVV10 with spin–orbit coupling": 2.44}, "notes_on_the_results": {"caution": ["In HSE06 and the screened hybrid the perfect sheet's own level for trapped holes is deeper than this one or within 0.2 eV of it, so in this step the defect holds them little better, if at all. At the charge +1, r²SCAN+rVV10 has another shape or spin than HSE06, and rev-vdW-DF2 starts from that. At the charge +2 the carrier is lower when spread over the cell in r²SCAN+rVV10, where a higher state that holds it is counted."]}}, {"transition": "(+1/0)", "caution": "Some of these results are doubtful; see the notes after them.", "from_the_vacuum_eV": {"HSE06": -4.5, "screened hybrid": -4.68, "r²SCAN+rVV10": -4.66, "rev-vdW-DF2": -4.74, "r²SCAN+rVV10 with spin–orbit coupling": -4.67}, "above_the_valence_band_eV": {"HSE06": 0.71, "screened hybrid": 1.0, "r²SCAN+rVV10": 0.29, "rev-vdW-DF2": 0.05, "r²SCAN+rVV10 with spin–orbit coupling": 0.29}, "below_the_conduction_band_eV": {"HSE06": 1.52, "screened hybrid": 2.09, "r²SCAN+rVV10": 1.57, "rev-vdW-DF2": 1.45, "r²SCAN+rVV10 with spin–orbit coupling": 1.49}, "notes_on_the_results": {"caution": ["In rev-vdW-DF2 a carrier spreads over the cell, unlike in HSE06. At the charge +1, r²SCAN+rVV10 has another shape or spin than HSE06, and rev-vdW-DF2 starts from that. In HSE06 the charge 0 is never the lowest (negative U)."]}}, {"transition": "(0/-1)", "caution": "Some of these results are doubtful; see the notes after them.", "from_the_vacuum_eV": {"HSE06": -4.7, "screened hybrid": -4.77, "r²SCAN+rVV10": -4.6, "rev-vdW-DF2": -4.5, "r²SCAN+rVV10 with spin–orbit coupling": -4.61}, "above_the_valence_band_eV": {"HSE06": 0.52, "screened hybrid": 0.9, "r²SCAN+rVV10": 0.35, "rev-vdW-DF2": 0.3, "r²SCAN+rVV10 with spin–orbit coupling": 0.35}, "below_the_conduction_band_eV": {"HSE06": 1.72, "screened hybrid": 2.19, "r²SCAN+rVV10": 1.52, "rev-vdW-DF2": 1.21, "r²SCAN+rVV10 with spin–orbit coupling": 1.44}, "notes_on_the_results": {"caution": ["In rev-vdW-DF2 a carrier spreads over the cell, unlike in HSE06. In HSE06 the charge 0 is never the lowest (negative U)."]}}, {"transition": "(+1/-1)", "caution": "Some of these results are doubtful; see the notes after them.", "from_the_vacuum_eV": {"HSE06": -4.6, "screened hybrid": -4.72, "r²SCAN+rVV10": -4.63, "rev-vdW-DF2": -4.62, "r²SCAN+rVV10 with spin–orbit coupling": -4.64}, "above_the_valence_band_eV": {"HSE06": 0.61, "screened hybrid": 0.95, "r²SCAN+rVV10": 0.32, "rev-vdW-DF2": 0.17, "r²SCAN+rVV10 with spin–orbit coupling": 0.32}, "below_the_conduction_band_eV": {"HSE06": 1.62, "screened hybrid": 2.14, "r²SCAN+rVV10": 1.55, "rev-vdW-DF2": 1.33, "r²SCAN+rVV10 with spin–orbit coupling": 1.46}, "notes_on_the_results": {"caution": ["At the charge +1, r²SCAN+rVV10 has another shape or spin than HSE06, and rev-vdW-DF2 starts from that."]}}], "agreement_of_the_methods": "HSE06, r²SCAN+rVV10 and rev-vdW-DF2 agree on the sign of the formation energy from the elements, and span 0.20 eV, or 13% of the largest. HSE06, screened hybrid, r²SCAN+rVV10 and rev-vdW-DF2 agree on its charge at mid-gap. From the vacuum, the 3 functionals' (+2/+1) levels span 0.09 eV, or 4% of HSE06's gap. From the vacuum, the 4 functionals' (+1/0) levels span 0.24 eV, or 11% of HSE06's gap. From the vacuum, the 4 functionals' (0/-1) levels span 0.27 eV, or 12% of HSE06's gap. From the vacuum, the 4 functionals' (+1/-1) levels span 0.12 eV, or 5% of HSE06's gap.", "states": [{"charge": 2, "method": "HSE06", "net_spin_μB": 1, "structure": "One S lies 0.60 Å outwards and 0.88 Å sideways from a site of S, with 2 Sn at 2.41 and 2.63 Å and 1 Ag at 2.52 Å. One Ag lies 1.14 Å inwards and 0.43 Å sideways from a site of Sn, with 3 S at 2.52 (×2) and 2.54 Å. Those two sites are 2.57 Å apart. Of the host's atoms, these have drawn together: S–Sn from 3.37 to 2.45 Å and S–Sn from 3.37 to 2.74 Å. Of the host's atoms, these have drawn apart: S–Sn from 2.66 to 3.76 Å. The sheet bends by 0.5 Å across the cell.", "largest_moments_μB": ["Sn 0.33", "S 0.12", "S 0.12", "S 0.10", "S 0.06", "S 0.06"], "Bader_charges_e": ["S -0.79", "Ag +0.39"], "one_electron_levels_in_the_gap_eV": {"HSE06": ["1.88: up, empty, 51% on S, 48% on Sn", "0.85: down, empty, 54% on S, 44% on Sn", "1.90: down, empty, 50% on S, 49% on Sn"], "r²SCAN+rVV10 with spin–orbit coupling": ["0.39: empty", "1.27 (×2): empty"]}, "charge_correction_eV": 1.94, "nearest_atoms": ["S -0.11 1.04 -1.32", "Ag 0.05 -0.74 0.46", "Sn -2.06 2.13 -0.40", "S 2.07 -2.15 0.93", "S -1.98 -2.18 1.01", "Sn 2.08 2.40 -0.80", "S -1.82 2.50 1.94", "Sn -1.99 -2.65 -1.50", "Sn 2.10 -2.67 -1.56", "S 2.04 2.56 1.66", "S 0.18 4.67 -0.58", "S -3.77 0.44 -0.85", "S 3.79 0.51 -1.00", "Sn 3.90 -0.40 1.47", "Sn -3.87 -0.54 1.62", "S 0.05 -4.34 -1.16"]}, {"charge": 1, "method": "HSE06", "net_spin_μB": 0, "structure": "One Ag lies 1.10 Å inwards and 0.42 Å sideways from a site of Sn, with 3 S at 2.52 (×2) and 2.58 Å and 1 Sn at 3.39 Å. Of the host's atoms, these have drawn together: S–Sn from 3.37 to 2.46 Å and S–Sn from 3.37 to 2.74 Å. Of the host's atoms, these have drawn apart: S–Sn from 2.66 to 3.83 Å. The sheet bends by 0.4 Å across the cell.", "Bader_charges_e": ["Ag +0.38"], "one_electron_levels_in_the_gap_eV": {"HSE06": ["1.96: empty, 51% on Sn, 48% on S"], "r²SCAN+rVV10 with spin–orbit coupling": ["1.47 (×2): empty"]}, "charge_correction_eV": 0.47, "nearest_atoms": ["Ag 0.00 -0.21 0.42", "S -2.00 -1.64 0.94", "S 0.30 1.37 -1.52", "S 2.06 -1.64 1.04", "S 1.87 2.92 1.78", "Sn 2.07 -2.11 -1.48", "S -2.01 2.95 1.15", "Sn -2.04 -2.13 -1.55", "Sn 2.16 2.50 -0.56", "Sn -3.87 0.14 1.38", "S 0.03 -3.81 -1.16"], "next_states_found": [{"higher_by_eV": {"HSE06": 0.02}, "net_spin_μB": 0, "structure": "One S lies 0.78 Å outwards and 1.00 Å sideways from a site of S, with 2 Sn at 2.40 and 2.68 Å and 1 Ag at 2.62 Å. From it, that site's other neighbours are 1 Sn at 4.00 Å. One Ag lies 0.97 Å inwards and 0.54 Å sideways from a site of Sn, with 3 S at 2.56, 2.62 and 2.66 Å. From it, that site's other neighbours are 1 S at 3.23 Å. Those two sites are 2.57 Å apart. Of the host's atoms, these have drawn together: S–Sn from 3.37 to 2.76 Å. The sheet bends by 0.2 Å across the cell."}]}, {"charge": 0, "method": "HSE06", "net_spin_μB": 1, "structure": "One Ag lies 0.76 Å inwards and 0.52 Å sideways from a site of Sn, with 3 S at 2.51 Å. The sheet bends by 0.2 Å across the cell.", "largest_moments_μB": ["Sn 0.34", "S 0.15", "S 0.10", "S 0.07", "S 0.07"], "Bader_charges_e": ["Ag +0.39"], "one_electron_levels_in_the_gap_eV": {"HSE06": ["0.84: down, empty, 53% on S, 44% on Sn"], "r²SCAN+rVV10 with spin–orbit coupling": ["0.18: empty"]}, "nearest_atoms": ["Ag 0.00 0.00 0.69", "S -0.06 1.30 -1.45", "S 2.08 -1.34 1.09", "S -2.10 -1.34 1.10", "S -1.92 3.24 1.39", "S 2.00 3.22 1.08", "Sn 2.04 -1.74 -1.43", "Sn -2.03 -1.76 -1.42", "Sn -1.96 2.83 -1.05", "S 0.00 -3.47 -1.09", "Sn 3.92 0.47 1.41", "Sn -3.92 0.44 1.49", "Sn 0.02 -3.90 1.44"], "next_states_found": [{"higher_by_eV": {"HSE06": 0.07}, "net_spin_μB": 1, "structure": "One Ag lies 0.60 Å inwards and 0.61 Å sideways from a site of Sn, with 3 S at 2.49 (×2) and 2.51 Å."}]}, {"charge": -1, "method": "HSE06", "net_spin_μB": 0, "structure": "One Ag lies 0.73 Å inwards and 0.52 Å sideways from a site of Sn, with 3 S at 2.49 and 2.54 (×2) Å and 2 Sn at 3.37 Å.", "Bader_charges_e": ["Ag +0.38"], "one_electron_levels_in_the_gap_eV": {"HSE06": ["0.11: filled, 63% on S, 34% on Sn"], "r²SCAN+rVV10 with spin–orbit coupling": ["0.09 (×2): filled"]}, "charge_correction_eV": 0.53, "nearest_atoms": ["Ag 0.00 0.00 0.62", "S 0.01 1.12 -1.61", "S -2.09 -1.36 1.10", "S 2.10 -1.35 1.09", "S -1.96 3.14 0.92", "S 1.97 3.14 0.92", "Sn -2.03 -1.74 -1.42", "Sn 2.03 -1.74 -1.42", "S 0.00 -3.47 -1.08", "Sn 3.92 0.47 1.37", "Sn -3.91 0.47 1.37", "Sn 0.00 -3.86 1.45"]}], "lowest_neutral_shapes_of_the_search": [{"method": "r²SCAN+rVV10, roughly, in the small cell", "above_the_lowest_eV": 0.0, "net_spin_μB": 1, "structure": "One Ag lies 0.79 Å inwards and 0.46 Å sideways from a site of Sn, with 3 S at 2.48, 2.50 and 2.52 Å and 1 Sn at 3.40 Å."}, {"method": "r²SCAN+rVV10, roughly, in the small cell", "above_the_lowest_eV": 0.07, "net_spin_μB": 1, "structure": "One Ag lies 0.54 Å inwards and 0.25 Å sideways from a site of Sn, with 4 S at 2.57, 2.63, 2.67 and 2.85 Å."}, {"method": "r²SCAN+rVV10, roughly, in the small cell", "above_the_lowest_eV": 0.13, "net_spin_μB": 1, "structure": "One Ag lies 0.78 Å inwards and 0.36 Å sideways from a site of Sn, with 3 S at 2.49 and 2.53 (×2) Å and 2 Sn at 3.33 and 3.38 Å. The sheet bends by 0.2 Å across the cell."}], "run_times": ["r²SCAN+rVV10 single point in our DFT code (48 atoms): 20 s on 4 vCPUs (AMD EPYC).", "r²SCAN+rVV10 rough relaxations of the search, up to eight in turn, in our DFT code, 17 runs (48 atoms): 94 to 3,857 s each on 4 vCPUs (AMD EPYC 9755).", "relaxations with a learned potential, and not DFT (48 atoms): 3 s on one shared H100.", "r²SCAN+rVV10 single point in our DFT code, 6 runs (100 atoms): 27 to 174 s each on 16 vCPUs (AMD EPYC, AMD EPYC 9755).", "r²SCAN+rVV10 relaxation in our DFT code, 10 runs (100 atoms): 107 to 677 s each on 16 vCPUs (AMD EPYC 9755).", "HSE06 single point in our DFT code (100 atoms): 14 s on one H100.", "HSE06 relaxation in our DFT code, 13 runs (100 atoms): 13 to 29 s each on one H100.", "HSE06 search for a lower electronic state in our DFT code, 5 runs (100 atoms): 28 to 40 s each on one H100.", "r²SCAN+rVV10 search for a lower electronic state in our DFT code, 5 runs (100 atoms): 285 to 319 s each on 16 vCPUs (AMD EPYC 9755).", "screened hybrid single point in our DFT code (100 atoms): 29 s on one H100.", "screened hybrid single point with a search for a lower electronic state in our DFT code, 4 runs (100 atoms): 37 to 91 s each on one H100.", "rev-vdW-DF2 single point in our DFT code (100 atoms): 29 s on 16 vCPUs (AMD EPYC).", "rev-vdW-DF2 relaxation with a search for a lower electronic state in our DFT code, 4 runs (100 atoms): 152 to 404 s each on 16 vCPUs (AMD EPYC 9755).", "r²SCAN+rVV10 spin–orbit single point in our DFT code (100 atoms): 15 s on one H200.", "r²SCAN+rVV10 spin–orbit single point with a search for a lower electronic state in our DFT code, 4 runs (100 atoms): 16 to 26 s each on one H100."]}